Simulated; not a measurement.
{"formula": "NiMn2N2", "space_group": "C2/m", "property": "electric field gradients and quadrupole couplings", "method": {"name": "r²SCAN", "program": "our DFT code", "known_error": "In our tests on 74 crystals, none a known magnet or with a U, 83 quadrupole couplings lay typically 10% from the measured ones, but small ones can be far off, and in four salts with nearly degenerate d orbitals Fe's Mössbauer splittings were mostly 1.6 to 3 times too large."}, "notes": ["The gradients are for atoms at rest. Vzz is the tensor's principal value of largest size. A coupling is the size of eQVzz/h, for the isotope's tabulated quadrupole moment Q (Stone, IAEA, INDC(NDS)-0833, 2021). A site's number counts its element's sites in the structure's order.", "The gradient at Ni is less sure than the known error says. In our repeats of gradients over 0.3 × 10²¹ V/m² that passed our other checks, our DFT code's and VASP's sizes differed by over a quarter at 17 of 48 sites of Ni and 12 of 44 of Ir, against 4% of all others.", "The gradients are those of the magnetic state, whose order, uneven filling of the orbitals or slight distortion can give a site a gradient or an asymmetry that the structure's symmetry forbids. Where it makes a site's atoms differ, the largest is given. An NQR line leaves out the hyperfine field of that order, which would split it.", "The remaining notes are on the crystal's structure and ground state.", "r²SCAN can give a metal moments that are too large, or that the real one lacks, and can choose the wrong order."], "caution": "Some of these results are doubtful; see the notes after them.", "structure": {"cell": {"a": 11.035, "b": 3.061, "c": 7.37, "beta": 118.35}, "sites": [["Ni", "4i", 0.1254, 0, 0.0969], ["Mn", "4i", 0.1358, 0, 0.4632], ["Mn", "4i", 0.3876, 0, 0.2158], ["N", "4i", 0.0193, 0, 0.8153], ["N", "4i", 0.2794, 0, 0.3587]], "relaxed_in": "r²SCAN", "starting_structure": "a calculated one from the Alexandria database"}, "values": {"sites": {"Ni": {"Vzz_1e21_V_per_m2": -4.48, "asymmetry": 0.66, "isotope": "61Ni", "quadrupole_coupling_size_MHz": 17.5, "highest_NQR_line_MHz": 9.37}, "Mn1": {"Vzz_1e21_V_per_m2": -4.74, "asymmetry": 0.58, "Vzz_axis": "towards a neighbouring N", "isotope": "55Mn", "quadrupole_coupling_size_MHz": 37.8, "highest_NQR_line_MHz": 10.7}, "Mn2": {"Vzz_1e21_V_per_m2": -5.86, "asymmetry": 0.7, "Vzz_axis": "towards a neighbouring N", "isotope": "55Mn", "quadrupole_coupling_size_MHz": 46.7, "highest_NQR_line_MHz": 13.0}, "N1": {"Vzz_1e21_V_per_m2": 1.52, "asymmetry": 0.18, "isotope": "14N", "quadrupole_coupling_size_MHz": 0.75, "highest_NQR_line_MHz": 0.596}, "N2": {"Vzz_1e21_V_per_m2": -0.6, "asymmetry": 0.51, "isotope": "14N", "quadrupole_coupling_size_MHz": 0.295, "highest_NQR_line_MHz": 0.259}}}, "ground_state": {"method": "r²SCAN", "program": "our DFT code", "energy_above_hull_meV_per_atom": 178, "magnetic_order": "antiferromagnetic"}, "repeats": [{"of": "a calculation of field gradients", "report": ["Electric field gradients at Mn, by VASP in r²SCAN, for the crystal at rest. Vzz is the tensor's principal value of largest size, in 10²¹ V/m², and η its asymmetry. C_Q is the size of eQVzz/h, for ⁵⁵Mn, which has spin 5/2 and Q = +330 mb. Every atom is held where it was in our DFT code's calculation of the field gradients.", "Mn1: Vzz = −4.97 towards a neighbouring N and η = 0.63, so ⁵⁵Mn has C_Q = 39.6 MHz and its highest NQR line at 11.2 MHz.", "Mn2: Vzz = −6.24 towards a neighbouring N and η = 0.78, so ⁵⁵Mn has C_Q = 49.8 MHz and its highest NQR line at 13.7 MHz.", "Of these sites Mn2 counts, since its gradient is the largest.", "Vzz at other sites: Ni −3.64 (with η = 0.84, so of unsure sign), N1 +1.57, N2 −0.63.", "In our tests in r²SCAN, gradients of over 10²¹ V/m² differed between the two codes by 2.5% in the median, and by 14% or more at one site in ten.", "The number of sites follows from the structure, which the repeat holds, so it isn't checked."]}], "notes_on_the_results": {"notes": ["By Löwdin's projections, Mn1's d orbitals hold 5.50 electrons, and dxy + dx²−y² − (dxz + dyz)/2 − dz² is +0.03, with z along the axis of Vzz; Mn2's d orbitals hold 5.54 electrons, and dxy + dx²−y² − (dxz + dyz)/2 − dz² is +0.10, with z along the axis of Vzz. These counts move charge from anions to cations, so they compare only between sites with like neighbours, and to about 0.03 electron. A positive imbalance makes Vzz more positive, but uneven p orbitals, which aren't counted, often outweigh it.", "At Ni, N1 and N2, a coarser mesh of k-points may change the gradient by up to a quarter, or by 0.04 × 10²¹ V/m² where it is small.", "The remaining notes are on the crystal's structure and ground state.", "The crystal lies 178 meV per atom above another structure of this formula, one from the Materials Project in space group I4/mmm."]}, "run_times": {"this_property": ["Our DFT code, r²SCAN single point with electric field gradients, 2 runs (20 atoms, spin-polarised): 2.2 min (432 k-points) and 6.6 min (960 k-points) on 16 vCPUs (Intel Xeon).", "Our DFT code, r²SCAN single point (20 atoms, 432 k-points, spin-polarised): 2.6 min on 16 vCPUs (Intel Xeon).", "Together these used 3.1 vCPU-hours."]}}